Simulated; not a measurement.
{"formula": "CaAl2Se4", "space_group": "Cccm", "property": "infrared spectrum", "method": {"name": "r²SCAN+rVV10, from the harmonic vibrations at Γ and the Born charges, with the response to a field in r²SCAN", "program": "dft", "known_error": "In our tests of r²SCAN on 200 measured infrared and Raman lines of 41 crystals, half of the frequencies were within 1.6% and nine in ten within 7%, soft ones worst, but no intensity was compared with a measurement."}, "notes": ["By symmetry, the optical modes are 5Ag + 6B1g + 5B2g + 5B3g, seen in Raman spectra alone; 3B1u + 6B2u + 6B3u, seen in infrared spectra alone; and 3Au, seen in neither.", "Only a few kinds of bond are examined in naming a mode's motion, so it may also stretch others.", "The lines are at their harmonic, transverse frequencies. Stability away from Γ wasn't calculated. Intensities are areas, averaged over directions and for a mole of the formula as it's written. A relative one has the largest as 100, and is null where symmetry forbids the line. Brackets give the direction of the field that is absorbed. Only the main shares of the kinetic energy are given.", "The remaining notes are on the crystal's structure and ground state.", "The gap in r²SCAN+rVV10 is typically 20 to 30% too narrow, by our tests."], "caution": "The crystal's structure or ground state is in some doubt; see the notes after the results.", "values": {"infrared_active_lines": 15, "strongest_line_cm-1": 325, "its_intensity_km_per_mol": 653, "total_intensity_km_per_mol": 2470, "highest_polar_longitudinal_frequency_cm-1": 418, "lines": [{"frequency_cm-1": 47, "symmetry": "B3u (∥ a)", "relative_intensity": 0, "raman_active": false, "kinetic_energy": "Se 85%"}, {"frequency_cm-1": 67, "symmetry": "B2u (∥ b)", "relative_intensity": 0, "raman_active": false, "kinetic_energy": "Se 84%, Al 16%"}, {"frequency_cm-1": 69, "symmetry": "B2g", "relative_intensity": null, "raman_active": true, "kinetic_energy": "Se 83%, Ca 16%"}, {"frequency_cm-1": 72, "symmetry": "B3g", "relative_intensity": null, "raman_active": true, "kinetic_energy": "Ca 55%, Se 45%"}, {"frequency_cm-1": 82, "symmetry": "B3g", "relative_intensity": null, "raman_active": true, "kinetic_energy": "Se 82%"}, {"frequency_cm-1": 91, "symmetry": "Au", "relative_intensity": null, "raman_active": false, "kinetic_energy": "Se 80%, Al 20%"}, {"frequency_cm-1": 98, "symmetry": "B3u (∥ a)", "relative_intensity": 10, "raman_active": false, "kinetic_energy": "Ca 72%, Se 24%"}, {"frequency_cm-1": 98, "symmetry": "B2g", "relative_intensity": null, "raman_active": true, "kinetic_energy": "Se 81%, Ca 19%"}, {"frequency_cm-1": 106, "symmetry": "B3g", "relative_intensity": null, "raman_active": true, "kinetic_energy": "Se 86%"}, {"frequency_cm-1": 115, "symmetry": "B3g", "relative_intensity": null, "raman_active": true, "kinetic_energy": "Se 69%, Ca 25%"}, {"frequency_cm-1": 118, "symmetry": "B2u (∥ b)", "relative_intensity": 13, "raman_active": false, "kinetic_energy": "Ca 52%, Se 43%"}, {"frequency_cm-1": 120, "symmetry": "B1u (∥ c)", "relative_intensity": 4, "raman_active": false, "kinetic_energy": "Se 65%, Ca 27%"}, {"frequency_cm-1": 122, "symmetry": "B2g", "relative_intensity": null, "raman_active": true, "kinetic_energy": "Se 65%, Ca 19%, Al 16%"}, {"frequency_cm-1": 123, "symmetry": "Au", "relative_intensity": null, "raman_active": false, "kinetic_energy": "Se 98%"}, {"frequency_cm-1": 123, "symmetry": "B1g", "relative_intensity": null, "raman_active": true, "kinetic_energy": "Se 77%, Al 22%"}, {"frequency_cm-1": 126, "symmetry": "Ag", "relative_intensity": null, "raman_active": true, "kinetic_energy": "Se 78%, Al 22%"}, {"frequency_cm-1": 136, "symmetry": "B3u (∥ a)", "relative_intensity": 5, "raman_active": false, "kinetic_energy": "Se 79%, Ca 17%"}, {"frequency_cm-1": 138, "symmetry": "B2g", "relative_intensity": null, "raman_active": true, "kinetic_energy": "Se 50%, Ca 46%"}, {"frequency_cm-1": 138, "symmetry": "B2u (∥ b)", "relative_intensity": 27, "raman_active": false, "kinetic_energy": "Se 62%, Ca 36%"}, {"frequency_cm-1": 157, "symmetry": "B1u (∥ c)", "relative_intensity": 39, "raman_active": false, "kinetic_energy": "Ca 63%, Se 37%"}, {"frequency_cm-1": 173, "symmetry": "B1g", "relative_intensity": null, "raman_active": true, "kinetic_energy": "Ca 77%, Se 19%"}, {"frequency_cm-1": 178, "symmetry": "B1g", "relative_intensity": null, "raman_active": true, "kinetic_energy": "Se 76%, Ca 17%"}, {"frequency_cm-1": 179, "symmetry": "B3u (∥ a)", "relative_intensity": 0, "raman_active": false, "kinetic_energy": "Se 100%"}, {"frequency_cm-1": 180, "symmetry": "Ag", "relative_intensity": null, "raman_active": true, "kinetic_energy": "Se 87%"}, {"frequency_cm-1": 189, "symmetry": "B2u (∥ b)", "relative_intensity": 3, "raman_active": false, "kinetic_energy": "Se 98%"}, {"frequency_cm-1": 218, "symmetry": "Ag", "relative_intensity": null, "raman_active": true, "kinetic_energy": "Se 99%"}, {"frequency_cm-1": 221, "symmetry": "B1g", "relative_intensity": null, "raman_active": true, "kinetic_energy": "Se 94%"}, {"frequency_cm-1": 298, "symmetry": "Ag", "relative_intensity": null, "raman_active": true, "kinetic_energy": "Al 77%, Se 23%", "motion": "stretches Al–Se"}, {"frequency_cm-1": 299, "symmetry": "B1g", "relative_intensity": null, "raman_active": true, "kinetic_energy": "Al 75%, Se 24%", "motion": "stretches Al–Se"}, {"frequency_cm-1": 302, "symmetry": "B3g", "relative_intensity": null, "raman_active": true, "kinetic_energy": "Al 82%, Se 18%", "motion": "stretches Al–Se"}, {"frequency_cm-1": 304, "symmetry": "B2g", "relative_intensity": null, "raman_active": true, "kinetic_energy": "Al 78%, Se 22%", "motion": "stretches Al–Se"}, {"frequency_cm-1": 324, "symmetry": "B2u (∥ b)", "relative_intensity": 22, "raman_active": false, "kinetic_energy": "Al 81%, Se 19%", "motion": "stretches Al–Se"}, {"frequency_cm-1": 325, "symmetry": "B3u (∥ a)", "relative_intensity": 100, "raman_active": false, "kinetic_energy": "Al 82%, Se 17%", "motion": "stretches Al–Se"}, {"frequency_cm-1": 364, "symmetry": "B1u (∥ c)", "relative_intensity": 62, "raman_active": false, "kinetic_energy": "Al 79%, Se 21%", "motion": "stretches Al–Se"}, {"frequency_cm-1": 374, "symmetry": "B2u (∥ b)", "relative_intensity": 41, "raman_active": false, "kinetic_energy": "Al 82%, Se 18%", "motion": "stretches Al–Se"}, {"frequency_cm-1": 375, "symmetry": "B3u (∥ a)", "relative_intensity": 53, "raman_active": false, "kinetic_energy": "Al 82%, Se 17%", "motion": "stretches Al–Se"}, {"frequency_cm-1": 396, "symmetry": "Au", "relative_intensity": null, "raman_active": false, "kinetic_energy": "Al 79%, Se 21%", "motion": "stretches Al–Se"}, {"frequency_cm-1": 427, "symmetry": "Ag", "relative_intensity": null, "raman_active": true, "kinetic_energy": "Al 88%", "motion": "stretches Al–Se"}, {"frequency_cm-1": 439, "symmetry": "B1g", "relative_intensity": null, "raman_active": true, "kinetic_energy": "Al 90%", "motion": "stretches Al–Se"}]}, "structure": {"cell": {"a": 6.209, "b": 10.594, "c": 10.605}, "sites": [["Ca", "4a", 0, 0, 0.25], ["Al", "8l", 0.0013, 0.2613, 0], ["Se", "8k", 0.25, 0.25, 0.1724], ["Se", "8l", 0.2327, 0.9215, 0]], "relaxed_in": "r²SCAN+rVV10", "starting_structure": "a calculated one from the Materials Project"}, "ground_state": {"method": "r²SCAN+rVV10", "program": "dft", "energy_above_hull_meV_per_atom": 6, "magnetic_order": "none"}, "notes_on_the_results": {"notes": ["The Born charges, as means over directions and each element's atoms, are 2.63 for Ca, 2.48 for Al and −1.90 for Se. A line's dipole needn't follow from the mean Born charges, since their principal values run from 2.00 to 2.95 for Ca, from 2.07 to 3.27 for Al and from −2.30 to −1.39 for Se.", "The remaining notes are on the crystal's structure and ground state.", "The crystal lies 6 meV per atom above another structure of this formula, one from OQMD in space group Fddd."]}, "run_times": {"this_property": ["r²SCAN+rVV10 finite-difference Γ-point phonons with their ground state (14 atoms, 32 k-points): 2.2 min on 4 vCPUs (Intel Xeon 6975P-C).", "r²SCAN DFPT permittivity and Born charges with their ground state (14 atoms, 32 k-points, further k-points of its own for the field's response): 71 s on 4 vCPUs (Intel Xeon Platinum 8259CL).", "Together these used 14 vCPU-minutes."]}}